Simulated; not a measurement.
{"formula": "C27H24FeN2", "space_group": "P1", "property": "band gap", "method": {"name": "HSE06, without phonons or spin–orbit coupling, but for the values that name the coupling", "program": "dft", "known_error": ""}, "notes": ["If this gap lies between the filled and the empty d levels of Fe, HSE06 may overstate it, since in pyrite it sets such levels over 1 eV farther apart than GW does (Zhang and Jiang, 2021, Front. Chem. 9, 747972).", "Coordinates of k are in the reciprocal axes of the conventional cell."], "values": {"band_gap_eV": 3.53, "gap_type": "indirect", "valence_top_at": "zone-boundary point k = (0.5, 0, −0.5)", "conduction_bottom_at": "zone-boundary point k = (0.5, 0.5, −0.5)", "least_direct_gap_eV": 3.57, "least_direct_gap_at": "zone-boundary point k = (0.5, 0, −0.5)", "band_gap_with_spin_orbit_eV": 3.52}, "structure": {"cell": {"a": 7.163, "b": 8.638, "c": 9.72, "alpha": 115.19, "beta": 112.27, "gamma": 91.06}, "sites": [["N", "1a", 0.0134, 0.0025, 0.0048], ["N", "1a", 0.4555, 0.7416, 0.9306], ["H", "1a", 0.0048, 0.6631, 0.2765], ["H", "1a", 0.0451, 0.2564, 0.6192], ["H", "1a", 0.1423, 0.9981, 0.2312], ["H", "1a", 0.0866, 0.3698, 0.1671], ["H", "1a", 0.1381, 0.2186, 0.8984], ["H", "1a", 0.1423, 0.6353, 0.7813], ["H", "1a", 0.2261, 0.8342, 0.7901], ["H", "1a", 0.3113, 0.5841, 0.9898], ["H", "1a", 0.2867, 0.6371, 0.6687], ["H", "1a", 0.2869, 0.9294, 0.4661], ["H", "1a", 0.3381, 0.1877, 0.1459], ["H", "1a", 0.3518, 0.2502, 0.5089], ["H", "1a", 0.3713, 0.1579, 0.7481], ["H", "1a", 0.398, 0.8066, 0.1453], ["H", "1a", 0.5128, 0.8516, 0.7292], ["H", "1a", 0.5758, 0.6673, 0.1211], ["H", "1a", 0.7038, 0.1597, 0.2202], ["H", "1a", 0.6956, 0.4907, 0.638], ["H", "1a", 0.7242, 0.3431, 0.022], ["H", "1a", 0.6882, 0.0262, 0.3783], ["H", "1a", 0.8284, 0.8519, 0.2059], ["H", "1a", 0.9097, 0.7156, 0.527], ["H", "1a", 0.927, 0.5493, 0.9549], ["H", "1a", 0.9866, 0.4231, 0.4129], ["Fe", "1a", 0.7294, 0.2065, 0.7067], ["C", "1a", 0.0085, 0.1421, 0.7778], ["C", "1a", 0.1641, 0.6503, 0.3107], ["C", "1a", 0.2084, 0.4873, 0.2501], ["C", "1a", 0.2687, 0.7111, 0.7848], ["C", "1a", 0.3239, 0.8014, 0.4182], ["C", "1a", 0.4157, 0.4688, 0.2946], ["C", "1a", 0.4351, 0.6996, 0.054], ["C", "1a", 0.4645, 0.3022, 0.2303], ["C", "1a", 0.4725, 0.3037, 0.6354], ["C", "1a", 0.4826, 0.2553, 0.7613], ["C", "1a", 0.5285, 0.7901, 0.4656], ["C", "1a", 0.5787, 0.6218, 0.4039], ["C", "1a", 0.6362, 0.8295, 0.959], ["C", "1a", 0.6488, 0.8775, 0.8409], ["C", "1a", 0.6667, 0.287, 0.2723], ["C", "1a", 0.6548, 0.4317, 0.7036], ["C", "1a", 0.6706, 0.3541, 0.9071], ["C", "1a", 0.7001, 0.9457, 0.5706], ["C", "1a", 0.7772, 0.4624, 0.8712], ["C", "1a", 0.7851, 0.6006, 0.4449], ["C", "1a", 0.7703, 0.041, 0.5033], ["C", "1a", 0.8217, 0.8779, 0.105], ["C", "1a", 0.8276, 0.4369, 0.3811], ["C", "1a", 0.8364, 0.9599, 0.8668], ["C", "1a", 0.8494, 0.0092, 0.743], ["C", "1a", 0.9592, 0.1616, 0.6304], ["C", "1a", 0.9992, 0.9616, 0.1191]], "relaxed_in": "r²SCAN+rVV10", "starting_structure": "a measured one from the Crystallography Open Database"}, "ground_state": {"method": "r²SCAN+rVV10", "program": "dft", "energy_above_hull_meV_per_atom": 173, "band_gap_eV": 2.27, "magnetic_order": "none"}, "notes_on_the_results": {"notes": ["The gap with spin–orbit coupling is HSE06's, less the 0.01 eV that the coupling takes from the gap in r²SCAN on this structure."]}, "run_times": {"this_property": ["HSE06 single point with band energies (54 atoms, 24 k-points, bands at 4 k-points): 48 s on 32 vCPUs (AMD EPYC).", "r²SCAN single point, 2 runs (54 atoms): 12 s (24 k-points) and 31 s (96 k-points) on 16 vCPUs (AMD EPYC).", "r²SCAN single point with band energies, 2 runs (54 atoms, 24 k-points): 28 s (bands at 52 k-points) and 40 s (bands at 106 k-points) on 16 vCPUs (AMD EPYC).", "r²SCAN+SOC single point with band energies (54 atoms, 24 k-points, with a search for the band edges over many further k-points): 2.2 min on 16 vCPUs (AMD EPYC).", "Together these used 91 vCPU-minutes.", "Of these, the runs added for a study of the band edges with spin–orbit coupling (methods run: r²SCAN, r²SCAN+SOC) used 65 vCPU-minutes.", "A calculation may also rest on runs that weren't added for it."]}}